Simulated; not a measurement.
{"film": "amorphous In–Zn oxide (In:Zn = 1:3)", "defect": "one added H", "method": "Plane-wave PAW DFT in VASP 6.6.1, with the potentials In_d, Ga_d_GW, Zn, O and H, at 450 eV, in a periodic amorphous cell of about 72 metal atoms, made self-consistent at the one k-point (¼, ¼, ¼). Each run begins with a rough one in PBEsol, which in a charged cell gives a BRMIX warning, as it starts from neutral atoms. Every run is a single point at a structure that r²SCAN relaxed in our DFT code, in a cell that a learned potential had quenched. A defect's structure is a minimum from a search about one site. It needn't be the lowest there, nor its charge the stable one. The cell has one defect for about 100 O, and a uniform background cancels any charge. Its O are matched to the perfect film's by the least movement, which also names any vacant site, and a distance from the defect is from the nearest of that site and its H. The O K edge is the absorption of X-rays by one O's 1s electron, in the dipole approximation, as the mean of three polarisations. The cell is made self-consistent, without spin, with a whole 1s electron or half of one taken from that O and from the cell, in the meta-GGA r²SCAN or LAK. With that density held, the empty levels are found at four special k-points. A line's energy is its level, plus the cost in total energy of the whole hole in the same functional, plus one constant for each method, which puts crystalline ZnO's highest peak at 537.6 eV, the median of seven published spectra, which span 1.1 eV. Lines are Gaussians, 1 eV wide at half height, and there are no vibrations or excitations of a second electron. Everything is for 528 to 548 eV. The edge is where the cross-section first reaches 0.25 Mb, the mean energy is weighted by it, and a peak is a maximum that stands out by 3% of the highest. An initial-state shift is the depth of r²SCAN's 1s level with no hole, less the mean in the perfect cell. For that, the levels of the half of the atoms that lie furthest from the defect are aligned with the perfect cell's. The O is the hydroxyl's, or at a vacancy the one within 4 Å whose level the vacancy changes most, up or down. It's compared with the O at the same site of the perfect film. A film's spectrum would be the mean over all its O. The initial-state shifts aren't corrected for the charged defect's periodic images or background. In, Ga and Zn count as bonded to O within 2.65, 2.35 and 2.5 Å, and to H within 2.45, 2.2 and 2.25, and H to O within 1.3. Sites with no such form, which can be most of them, give no value. Two sites that lead to one form count once, and a quantity is over those that have it in all its methods.", "film's_making": "The film is modelled by 7 cubic, periodic and stoichiometric cells of 153 atoms, with no surface and no hydrogen of their own. A learned potential cooled each from a melt, at 30 K/ps from 1,900 to 700 K, at no pressure. Most compositions were cooled more slowly, but those like this one then tend to crystallise. 3 more of this film's cells were dropped for beginning to crystallise. r²SCAN relaxed the cells to zero pressure, though a cube keeps a shear stress of about 1 GPa, and aged them: it put a vacancy (neutral, and +2) or a proton at each O, or a hydride beside each metal atom, relaxed, undid that and relaxed again, and kept any form that was over 0.04 eV lower with no O–O or metal–metal bond. A wider search can still find lower ones. A sputtered or ALD film isn't made so, and its structure may differ.", "known_errors": "At three sites in r²SCAN with a whole hole, a 3×3×3 mesh in place of the four k-points changed the cross-section by 1% on average, and moved the edge and peaks by at most 0.1 eV, though a faint peak can come or go. No larger cell was tried, and no second code has repeated a spectrum.", "lab_check": "Six measured peaks of crystalline β-Ga₂O₃, In₂O₃ and Mg(OH)₂ were compared with our nearest ones. On the scale that we had fixed beforehand, from the highest peaks of ZnO and MgO, r²SCAN's with a whole hole were 1.0 eV off on average, or 30% of the peaks' spacing, which misses our bar of 15%. That matched different peaks of MgO, so after seeing the spectra we set the scale here on ZnO alone. On it the miss is 0.5 eV (15%) with a whole hole in either functional, which is no fresh test. Half a hole does as well on the oxides, but gives no separate first peak in the hydroxide. The heights weren't checked, and we found no measured spectrum of a film like these or of a defect.", "summary_of": "O K edges", "density_g/cm³": 6.03, "cells": 7, "the change from the perfect film in the edge of a hydroxyl's O at charge +1, in eV": {"values": 31, "how_many_of_those_are_of_a_form_that": {"leaves a lasting rearrangement of the film": 11, "lies over another that a wider search found at its site": 7}, "mean": {"r²SCAN, whole hole": 1.72, "r²SCAN, half a hole": 1.95, "LAK, whole hole": 1.82}, "standard_deviation": {"r²SCAN, whole hole": 0.24, "r²SCAN, half a hole": 0.35, "LAK, whole hole": 0.25}, "least": {"r²SCAN, whole hole": 1.1, "r²SCAN, half a hole": 1.06, "LAK, whole hole": 1.26}, "most": {"r²SCAN, whole hole": 2.24, "r²SCAN, half a hole": 2.54, "LAK, whole hole": 2.34}, "mean_by_the_atom's_neighbours,_or_for_a_hydroxyl's_H_by_its_O's": {"In2Zn (6 values)": {"r²SCAN, whole hole": 1.61, "r²SCAN, half a hole": 1.72, "LAK, whole hole": 1.72}, "InZn (4 values)": {"r²SCAN, whole hole": 1.63, "r²SCAN, half a hole": 1.79, "LAK, whole hole": 1.74}, "InZn2 (8 values)": {"r²SCAN, whole hole": 1.8, "r²SCAN, half a hole": 2.04, "LAK, whole hole": 1.89}, "Zn3 (12 values)": {"r²SCAN, whole hole": 1.72, "r²SCAN, half a hole": 2.02, "LAK, whole hole": 1.82}}}, "the change from the perfect film in the mean energy of a hydroxyl's O at charge +1, in eV": {"values": 31, "how_many_of_those_are_of_a_form_that": {"leaves a lasting rearrangement of the film": 11, "lies over another that a wider search found at its site": 7}, "mean": {"r²SCAN, whole hole": 0.95, "r²SCAN, half a hole": 1.4, "LAK, whole hole": 0.99}, "standard_deviation": {"r²SCAN, whole hole": 0.25, "r²SCAN, half a hole": 0.25, "LAK, whole hole": 0.26}, "least": {"r²SCAN, whole hole": 0.44, "r²SCAN, half a hole": 0.96, "LAK, whole hole": 0.43}, "most": {"r²SCAN, whole hole": 1.37, "r²SCAN, half a hole": 1.75, "LAK, whole hole": 1.4}, "mean_by_the_atom's_neighbours,_or_for_a_hydroxyl's_H_by_its_O's": {"In2Zn (6 values)": {"r²SCAN, whole hole": 1.1, "r²SCAN, half a hole": 1.49, "LAK, whole hole": 1.14}, "InZn (4 values)": {"r²SCAN, whole hole": 1.03, "r²SCAN, half a hole": 1.5, "LAK, whole hole": 1.08}, "InZn2 (8 values)": {"r²SCAN, whole hole": 0.87, "r²SCAN, half a hole": 1.32, "LAK, whole hole": 0.9}, "Zn3 (12 values)": {"r²SCAN, whole hole": 0.91, "r²SCAN, half a hole": 1.35, "LAK, whole hole": 0.94}}}, "the edge of a hydroxyl's O at charge +1, in eV": {"values": 31, "how_many_of_those_are_of_a_form_that": {"leaves a lasting rearrangement of the film": 11, "lies over another that a wider search found at its site": 7}, "mean": {"r²SCAN, whole hole": 533.41, "r²SCAN, half a hole": 533.44, "LAK, whole hole": 533.44}, "standard_deviation": {"r²SCAN, whole hole": 0.26, "r²SCAN, half a hole": 0.36, "LAK, whole hole": 0.27}, "least": {"r²SCAN, whole hole": 532.9, "r²SCAN, half a hole": 532.76, "LAK, whole hole": 532.92}, "most": {"r²SCAN, whole hole": 533.9, "r²SCAN, half a hole": 534.03, "LAK, whole hole": 533.96}, "mean_by_the_atom's_neighbours,_or_for_a_hydroxyl's_H_by_its_O's": {"In2Zn (6 values)": {"r²SCAN, whole hole": 533.23, "r²SCAN, half a hole": 533.16, "LAK, whole hole": 533.31}, "InZn (4 values)": {"r²SCAN, whole hole": 533.07, "r²SCAN, half a hole": 532.98, "LAK, whole hole": 533.13}, "InZn2 (8 values)": {"r²SCAN, whole hole": 533.42, "r²SCAN, half a hole": 533.47, "LAK, whole hole": 533.44}, "Zn3 (12 values)": {"r²SCAN, whole hole": 533.58, "r²SCAN, half a hole": 533.71, "LAK, whole hole": 533.6}}}, "the mean energy of a hydroxyl's O at charge +1, in eV": {"values": 31, "how_many_of_those_are_of_a_form_that": {"leaves a lasting rearrangement of the film": 11, "lies over another that a wider search found at its site": 7}, "mean": {"r²SCAN, whole hole": 539.43, "r²SCAN, half a hole": 540.05, "LAK, whole hole": 539.43}, "standard_deviation": {"r²SCAN, whole hole": 0.26, "r²SCAN, half a hole": 0.26, "LAK, whole hole": 0.26}, "least": {"r²SCAN, whole hole": 538.8, "r²SCAN, half a hole": 539.35, "LAK, whole hole": 538.81}, "most": {"r²SCAN, whole hole": 540.07, "r²SCAN, half a hole": 540.67, "LAK, whole hole": 540.07}, "mean_by_the_atom's_neighbours,_or_for_a_hydroxyl's_H_by_its_O's": {"In2Zn (6 values)": {"r²SCAN, whole hole": 539.39, "r²SCAN, half a hole": 539.94, "LAK, whole hole": 539.4}, "InZn (4 values)": {"r²SCAN, whole hole": 539.48, "r²SCAN, half a hole": 540.08, "LAK, whole hole": 539.49}, "InZn2 (8 values)": {"r²SCAN, whole hole": 539.3, "r²SCAN, half a hole": 539.93, "LAK, whole hole": 539.29}, "Zn3 (12 values)": {"r²SCAN, whole hole": 539.53, "r²SCAN, half a hole": 540.17, "LAK, whole hole": 539.51}}}}